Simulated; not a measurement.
{"formula": "Ti2IrZn5", "space_group": "Pbam", "property": "Bader charges", "method": {"name": "r²SCAN, with Bader's analysis of the density", "program": "our DFT code", "known_error": "In our tests on over 100 crystals, our DFT code's and VASP's mean charges of an element differed by 0.01 e in the median, and by about 0.3 e at most, in perchlorates, where our DFT code's match a calculation with all the electrons."}, "notes": ["Sites are numbered by element in the order of the structure's list, and are given only where an element's atoms differ by 0.05 e or more.", "A Bader charge is not an oxidation state: in a salt it's usually smaller, and in an alloy it also counts how the atoms share the space.", "Our own script averages the atoms' charges, and gives any maximum of the density on a bond between two like atoms of a non-metal or metalloid to those atoms.", "Electrons between the atoms, as in an electride, count as an atom's unless the density has a maximum there.", "The values leave out spin–orbit coupling."], "values": {"mean_charges_e": {"Ti": 1.36, "Ir": -1.57, "Zn": -0.23}, "charges_of_unlike_sites_e": {"Zn1": -0.19, "Zn2": -0.15, "Zn3": -0.32}, "mean_basin_volumes_Å3": {"Ti": 10.3, "Ir": 21.9, "Zn": 14.7}}, "structure": {"cell": {"a": 5.64, "b": 11.326, "c": 3.628}, "sites": [["Ti", "4g", 0.2243, 0.1196, 0], ["Ir", "2b", 0, 0, 0.5], ["Zn", "2d", 0, 0.5, 0.5], ["Zn", "4g", 0.2294, 0.3723, 0], ["Zn", "4h", 0.0282, 0.7533, 0.5]], "relaxed_in": "r²SCAN", "starting_structure": "a calculated one from the Alexandria database"}, "ground_state": {"method": "r²SCAN", "program": "our DFT code", "energy_above_hull_meV_per_atom": 66, "magnetic_order": "none"}, "run_times": {"this_property": ["Our DFT code, r²SCAN single point with Bader charges (16 atoms, 420 k-points): 31 s on 16 vCPUs (AMD EPYC)."]}}